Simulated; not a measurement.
{"formula": "Ga3AlAs4", "space_group": "P-43m", "property": "barrier to an ion's migration", "of": {"ion": "Al", "charge": 3, "mechanism": "interstitial", "path": "the easiest"}, "method": {"name": "r²SCAN in a supercell, on paths from nudged elastic bands in the learned potential PET-MAD", "program": "The DFT code, with UPET 0.3.1 and ASE 3.30 for the paths", "known_error": "For insulators' own interstitials we have compared only four barriers with measurements, and plain r²SCAN was 0.2 to 0.4 eV too low for F in three fluorites, and 0.06 for Ag in AgBr."}, "notes": ["The barrier is the least energy, above the lowest form of one isolated interstitial, at which the hops that were found join into an endless path. The energy to make the interstitial, its binding to other defects, and zero-point motion are left out.", "The supercell has 64 atoms and repeats every 11.3 Å, with the crystal's lattice held. The interstitial is made by adding Al³⁺, against a uniform background charge, so no polaron goes with it. A real interstitial may take a lower charge than that.", "The potential's own values, the hops' lengths and the size corrections come from structures that the learned potential PET-MAD relaxed and DFT didn't. The potential was trained on r²SCAN, and has no notion of charge.", "Each energy has its own size correction, for the strain between the defect and its periodic copies, which the potential finds in a cell of 256 atoms.", "The search follows a limited number of forms and hops, and can miss a lower path.", "Fixed settings of the search for hops, unless a run says otherwise: BFGS relaxes the defect's forms to 0.015 eV/Å or for 150 steps, whichever comes first. A band starts with 5 to 9 images between its ends, and has springs of 1 eV/Å² and the improved tangent. FIRE moves it to 0.3 eV/Å or for 25 steps, and then, with its top image climbing and looser limits for the others, to 0.04 eV/Å or for 80 steps. A band that passes a resting place is split there. A top image that hasn't settled is then moved on its own, by BFGS. A hop is given up if its ends relax to other places, if over 0.12 eV/Å is left on its top image, or if an atom jumps over 2.2 Å between images. In a larger cell BFGS relaxes each form and saddle to 0.01 eV/Å or for 110 steps, with a saddle kept from moving along its band. Any band still running 120 minutes into the search is stopped, and so is any relaxation at 180 minutes.", "Fixed settings of DFT's correction of a hop: it takes up to 10 quasi-Newton steps, which start from the potential's force constants and move no atom over 0.2 Å. They end once the next is predicted to change the energy by under 0.02 eV, or 0.06 after the last that is allowed, and that change is added. A saddle whose first forces reach 0.15 eV/Å (rms) is also tested by a step off it, if any step is left.", "The remaining notes are on the crystal's structure and ground state.", "The gap in r²SCAN is typically 20 to 30% too narrow, by our tests."], "structure": {"cell": {"a": 5.671}, "sites": [["Ga", "3c", 0, 0.5, 0.5], ["Al", "1a", 0, 0, 0], ["As", "4e", 0.2498, 0.2498, 0.2498]], "relaxed_in": "r²SCAN", "starting_structure": "an ordered model of a disordered alloy, made by putting other elements into a structure from the Materials Project or the Crystallography Open Database and relaxing it with the learned potential PET-OMat"}, "values": {"barrier_eV": 0.97, "path_crosses_the_crystal": "in all three directions", "hops_calculated_in_DFT": [{"between": "form A and form C", "length_Å": 2.51, "saddle_above_the_lowest_form_eV": 0.97}], "energy_above_the_lowest_form_eV": {"form A": 0.0, "form B": 0.05}, "neighbours_of_the_moving_ion": {"at_the_limiting_saddle": "3 As at 2.42 to 2.45 Å, 2 Ga at 2.62 Å and 1 Al at 2.66 Å", "nearest_other_atom_there": "Ga at 3.44 Å", "nearest_As_there_had_they_not_moved": "2.35 to 2.41 Å"}, "size_correction_in_the_barrier_eV": 0.01, "by_the_learned_potential_alone": {"barrier_eV": 0.91, "energies_along_the_limiting_hop_without_size_correction_eV": [0.0, 0.21, 0.67, 0.9, 0.71, 0.38, 0.27], "limiting_hop_bows_by_Å": 0.0}}, "ground_state": {"method": "r²SCAN", "program": "dft", "energy_above_hull_meV_per_atom": 3, "magnetic_order": "none"}, "notes_on_the_results": {"notes": ["As the potential relaxes it, without DFT, the interstitial can rest in several forms. Form A is at (0.00, 0.00, 0.50), with 4 As at 2.49 Å, 2 Al at 2.92 Å and 4 Ga at 2.96 Å. Form B, which is 0.12 eV higher, is at (0.50, 0.50, 0.50), with 4 As at 2.48 Å and 6 Ga at 2.98 Å. Form C, which is 0.34 eV higher, is at (0.26, 0.26, 0.74), with 3 Ga at 2.62 Å, 1 Al at 2.66 Å and 6 As at 2.76 to 2.97 Å.", "On the potential's interstitial and saddle, r²SCAN found forces of 0.17 eV/Å (rms). Relaxing them in r²SCAN moved atoms by up to 0.20 Å. That took 1 step for the interstitial and 1 step for the saddle.", "In the supercell the potential has 0.90 eV for the saddle that limits its own easiest path, and on the same structures, with no atom moved, a second potential, PET-OMat, has 0.88 eV."]}, "run_times": {"this_property": ["The learned potential PET-MAD, relaxations and nudged elastic bands for an interstitial's hops (65 atoms, at least 2 paths, minima and saddles relaxed again with 257 atoms): 83 s on 16 vCPUs (Intel Xeon).", "The learned potential PET-MAD, finite-difference Hessian to precondition DFT's steps, 3 runs (65 atoms): 61 to 65 s each on 4 vCPUs (AMD EPYC), summing to 3.1 min.", "r²SCAN single point, 7 runs (65 atoms, 1 k-point, charged cell): 27 to 33 s each on 4 vCPUs, summing to 3.5 min.", "Together these used 49 vCPU-minutes."]}}